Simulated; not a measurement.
{"formula": "BaSc2O(BO3)2", "space_group": "R32", "property": "spin–orbit splittings at the band edges", "method": {"name": "r²SCAN with spin–orbit coupling", "program": "dft", "known_error": "In our tests on 11 semiconductors with no atom heavier than tellurium, r²SCAN's split-off energies were typically 5% under the measured ones (in Carrier and Wei, arXiv:cond-mat/0403409), while its gaps are usually too narrow, and its spin splittings have had only one test against measurement (Sakano et al., arXiv:1205.3005)."}, "notes": ["The bands, and so the gap, were made self-consistent with spin–orbit coupling, with no atom moved.", "The remaining notes are on the crystal's structure and ground state.", "The gap in r²SCAN is typically 20 to 30% too narrow, by our tests."], "values": {"r²SCAN_gap_without_the_coupling_eV": 4.64, "r²SCAN_gap_with_the_coupling_eV": 4.64, "valence_top_at": "Γ", "conduction_bottom_at": "Γ", "valence_spin_splitting_meV": 0, "valence_spin_splitting_coefficient_α_eV_Å": "under 0.05", "conduction_spin_splitting_meV": 0, "conduction_spin_splitting_coefficient_α_eV_Å": "under 0.05"}, "structure": {"cell": {"a": 5.264, "c": 26.595}, "sites": [["Ba", "3a", 0, 0, 0], ["Sc", "6c", 0, 0, 0.4289], ["B", "6c", 0, 0, 0.27], ["O", "3b", 0, 0, 0.5], ["O", "18f", 0.0475, 0.441, 0.9379]], "relaxed_in": "r²SCAN", "starting_structure": "a calculated one from the Open Quantum Materials Database"}, "ground_state": {"method": "r²SCAN", "program": "dft", "energy_above_hull_meV_per_atom": 137, "magnetic_order": "none"}, "notes_on_the_results": {"notes": ["Without the coupling, neither edge is a threefold level that lies clear of the other bands, so no split-off energy is given.", "Spins at the valence edge: the band's two branches lie within 1 meV of each other. Near Γ they have no splitting that is linear in k, or one with a coefficient under 0.05 eV Å. The fit gives about 0.016, which is too small to be resolved here.", "Spins at the conduction edge: the band's two branches lie within 1 meV of each other. Near Γ they have no splitting that is linear in k, or one with a coefficient under 0.05 eV Å."]}, "run_times": {"this_property": ["r²SCAN+SOC single point with band energies (12 atoms, 49 k-points, with a search for the band edges over many further k-points): 21 s on 16 vCPUs (AMD EPYC)."]}}